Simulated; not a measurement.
{"formula": "FeGe(OH)6", "space_group": "P-1", "property": "relaxed structure and ground state", "method": {"name": "PBEsol", "program": "dft", "in_general": "The crystal is relaxed with density functional theory in a plane-wave PAW code, using PBEsol, a GGA functional, with spin. DFT starts from a learned potential's guess (PET-MAD or PET-OMat) where that lies near the starting structure, and from the starting structure too where the guess goes far. A few collinear magnetic orders are tried wherever a moment survives, and the relaxation keeps the starting symmetry unless such an order lowers it. All this is at 0 K, for perfectly ordered crystals, without zero-point energy, spin–orbit coupling, a Hubbard U or long-range dispersion forces.", "caveats": ["The ground state's runs didn't search the filling of the open d or f shell, so a state of lower energy, perhaps with a gap, may have been missed.", "The real crystal is in P4₂/n, with its H disordered. This is an ordered model of it."]}, "values": {"volume_Å3_per_atom": 7.33, "density_g_per_cm3": 3.73, "formation_energy_eV_per_atom": -1.208, "band_gap_eV": 0.07, "least_direct_gap_eV": 0.07, "magnetic_order": "ferromagnetic", "net_spin_moment_μB_per_formula_unit": 4.0, "largest_atomic_spin_moment_μB": 3.39}, "structure": {"cell": {"a": 7.372, "b": 7.454, "c": 7.474, "alpha": 90.13, "beta": 90.25, "gamma": 90.22}, "sites": [["Fe", "1a", 0, 0, 0], ["Fe", "1e", 0.5, 0.5, 0], ["Fe", "1f", 0.5, 0, 0.5], ["Fe", "1g", 0, 0.5, 0.5], ["Ge", "1b", 0, 0, 0.5], ["Ge", "1c", 0, 0.5, 0], ["Ge", "1d", 0.5, 0, 0], ["Ge", "1h", 0.5, 0.5, 0.5], ["O", "2i", 0.0615, 0.4247, 0.7651], ["O", "2i", 0.0754, 0.0769, 0.7329], ["O", "2i", 0.0892, 0.7365, 0.9381], ["O", "2i", 0.0902, 0.7644, 0.5548], ["O", "2i", 0.2346, 0.0692, 0.4163], ["O", "2i", 0.2374, 0.4306, 0.0789], ["O", "2i", 0.2628, 0.083, 0.0648], ["O", "2i", 0.2646, 0.4196, 0.4265], ["O", "2i", 0.4098, 0.5557, 0.735], ["O", "2i", 0.4128, 0.9409, 0.763], ["O", "2i", 0.4267, 0.7663, 0.0748], ["O", "2i", 0.4349, 0.736, 0.4278], ["H", "2i", 0.0687, 0.2881, 0.7569], ["H", "2i", 0.0989, 0.7402, 0.8047], ["H", "2i", 0.204, 0.0323, 0.743], ["H", "2i", 0.2178, 0.7603, 0.5079], ["H", "2i", 0.2405, 0.0619, 0.281], ["H", "2i", 0.2421, 0.4361, 0.2152], ["H", "2i", 0.258, 0.22, 0.0607], ["H", "2i", 0.2592, 0.284, 0.4346], ["H", "2i", 0.2827, 0.5077, 0.7377], ["H", "2i", 0.2962, 0.756, 0.0326], ["H", "2i", 0.4014, 0.8072, 0.7589], ["H", "2i", 0.4304, 0.7404, 0.293]], "relaxed_in": "PBEsol", "starting_structure": "one from the Crystallography Open Database (Ross et al., American Mineralogist, 1988), to which we added H by geometry", "before_relaxation": {"space_group": "P1", "cell": {"a": 7.488, "b": 7.594, "c": 7.594, "alpha": 90, "beta": 90, "gamma": 90}, "sites": [["Fe", "1a", 0, 0, 0], ["Fe", "1a", 0, 0.5, 0.5], ["Fe", "1a", 0.5, 0, 0.5], ["Fe", "1a", 0.5, 0.5, 0], ["Ge", "1a", 0, 0, 0.5], ["Ge", "1a", 0, 0.5, 0], ["Ge", "1a", 0.5, 0, 0], ["Ge", "1a", 0.5, 0.5, 0.5], ["O", "1a", 0.065, 0.073, 0.268], ["O", "1a", 0.065, 0.427, 0.232], ["O", "1a", 0.083, 0.733, 0.057], ["O", "1a", 0.083, 0.767, 0.443], ["O", "1a", 0.233, 0.063, 0.579], ["O", "1a", 0.233, 0.437, 0.921], ["O", "1a", 0.267, 0.079, 0.937], ["O", "1a", 0.267, 0.421, 0.563], ["O", "1a", 0.417, 0.557, 0.267], ["O", "1a", 0.417, 0.943, 0.233], ["O", "1a", 0.435, 0.732, 0.573], ["O", "1a", 0.435, 0.768, 0.927], ["O", "1a", 0.565, 0.232, 0.073], ["O", "1a", 0.565, 0.268, 0.427], ["O", "1a", 0.583, 0.057, 0.767], ["O", "1a", 0.583, 0.443, 0.733], ["O", "1a", 0.733, 0.579, 0.437], ["O", "1a", 0.733, 0.921, 0.063], ["O", "1a", 0.767, 0.563, 0.079], ["O", "1a", 0.767, 0.937, 0.421], ["O", "1a", 0.917, 0.233, 0.557], ["O", "1a", 0.917, 0.267, 0.943], ["O", "1a", 0.935, 0.573, 0.768], ["O", "1a", 0.935, 0.927, 0.732], ["H", "1a", 0.0227, 0.1965, 0.2717], ["H", "1a", 0.098, 0.7688, 0.3135], ["H", "1a", 0.1963, 0.4359, 0.2196], ["H", "1a", 0.2124, 0.7271, 0.0308], ["H", "1a", 0.216, 0.0491, 0.7075], ["H", "1a", 0.2178, 0.462, 0.7939], ["H", "1a", 0.2824, 0.2997, 0.5176], ["H", "1a", 0.2879, 0.2068, 0.9522], ["H", "1a", 0.2896, 0.9767, 0.2244], ["H", "1a", 0.303, 0.7289, 0.5668], ["H", "1a", 0.4159, 0.6869, 0.2785], ["H", "1a", 0.4747, 0.7769, 0.803], ["H", "1a", 0.5237, 0.2194, 0.1962], ["H", "1a", 0.5886, 0.3134, 0.7201], ["H", "1a", 0.6963, 0.2832, 0.4233], ["H", "1a", 0.7091, 0.021, 0.7825], ["H", "1a", 0.7216, 0.7069, 0.4594], ["H", "1a", 0.726, 0.7974, 0.0222], ["H", "1a", 0.7762, 0.9521, 0.2918], ["H", "1a", 0.7836, 0.5463, 0.2072], ["H", "1a", 0.7914, 0.2798, 0.9815], ["H", "1a", 0.8034, 0.5682, 0.7798], ["H", "1a", 0.9015, 0.2142, 0.6851], ["H", "1a", 0.9726, 0.8023, 0.7243]]}}, "notes_on_the_results": {"notes": ["Relaxed FeGe(OH)₆: space group P-1, 56 atoms in the primitive cell, 7.33 Å³ per atom, 3.73 g/cm³", "The crystal began in space group P1 with 56 atoms in the primitive cell, and ended within 0.03 Å of this higher symmetry.", "Neighbours: Fe1, Fe2, Fe3 and Fe4 have 6 O at 2.09 to 2.15 Å [FeO₆ octahedron, angles 84 to 96°]. Ge1, Ge2, Ge3 and Ge4 have 6 O at 1.90 to 1.94 Å [GeO₆ octahedron]. O1, O2, O3, O4, O5, O6, O7, O8, O9, O10, O11 and O12 have 1 H at 1.00 to 1.02 Å, 1 Ge at 1.90 to 1.94 Å and 1 Fe at 2.09 to 2.15 Å (Ge–O–Fe 132 to 138°). H1, H3, H4, H5, H6, H7, H8, H10 and H12 have 1 O at 1.01 to 1.02 Å, and face 1 O at 1.58 to 1.72 Å (O–H···O 171 to 177°). H2, H9 and H11 have 1 O at 1.00 Å, and face 1 O at 1.75 to 1.88 Å (O–H···O 172 to 174°). The shortest Fe–Ge distance is 3.69 Å.", "DFT ends in this structure both from the starting structure and from a learned potential's guess.", "Formation energy: −1.208 eV per atom, from hcp Fe (space group P6_3/mmc, antiferromagnetic in PBEsol, unlike the real metal; PBEsol puts this form 37 meV per atom lower than bcc Fe), Ge (space group Fd-3m), O₂ molecules and H₂ molecules.", "Magnetism: ferromagnetic, with a net moment of 4.00 μB per formula unit (μ₀M = 0.454 T). The moments within atomic spheres, whose radii are about 0.4 of each atom's shortest bond and so grow with it, are Fe4 3.39, Fe1 3.33, Fe2 3.36, Fe3 3.37 μB.", "This is the lowest state found from 36 collinear starts. On the structure relaxed from parallel spins, rougher runs with fewer k-points give the states these energies in meV per Fe, by the share of pairs that are opposed: parallel, 0; none of Fe3–Fe4 at 5.23 Å, none of Fe1–Fe2 at 5.23 Å and half of Fe2–Fe4 at 5.24 Å, +4.5; half of Fe3–Fe4 at 5.23 Å, half of Fe1–Fe2 at 5.23 Å and none of Fe2–Fe4 at 5.24 Å, +4.5; all of Fe3–Fe4 at 5.23 Å, all of Fe1–Fe2 at 5.23 Å and half of Fe2–Fe4 at 5.24 Å, +7.2. With each relaxed and with the full k-points, the best other state of short period (none of Fe3–Fe4 at 5.23 Å, all of Fe1–Fe2 at 5.23 Å and none of Fe2–Fe4 at 5.24 Å) lies 5.5 meV per Fe higher. An order that turns over less often, as with two layers up and two down, or unevenly, as with one spin in four, lies closer to parallel spins, at +4.3 meV per Fe with the full k-points, but isn't counted as the best other state. At least one more order whose period is longer than the shortest in its direction lies closer too, and isn't counted either. The list leaves out further states, from +5.3 up.", "Band gap (PBEsol): 0.07 eV, direct, at Γ. Both edges belong to the minority spin. The conduction bands are as low at the zone-boundary point k = (0, 0.5, 0), to within 0.01 eV. Here k is in the reciprocal axes of the conventional cell."]}, "run_times": {"this_calculation": ["The learned potential PET-OMat, first guess at the structure, which DFT may not use (56 atoms): 25 s on 4 vCPUs (AMD EPYC).", "PBEsol single point, 42 runs: from 13 s (56 atoms, 48 k-points, light settings) to 5.3 min (112 atoms, 120 k-points, spin-polarised) on 16 vCPUs, summing to 50 min.", "PBEsol relaxation, 9 runs: from 36 s (56 atoms, 36 k-points, spin-polarised, 2 steps) to 7.7 min (56 atoms, 240 k-points, spin-polarised, 2 steps) on 16 vCPUs, summing to 31 min.", "PBEsol single point with band energies, 2 runs (56 atoms, 240 k-points, spin-polarised): 2.8 min (bands at 52 k-points) and 5.9 min (bands at 284 k-points) on 16 vCPUs (AMD EPYC).", "Together these used 24 vCPU-hours."]}}